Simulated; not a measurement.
{"formula": "LaScNi4Ga2", "space_group": "P-6m2", "property": "plasma frequency and Fermi velocity", "method": {"name": "r²SCAN", "program": "The DFT code and BoltzTraP2 26.3.1", "known_error": "In our tests on 28 metals, its plasma frequencies missed the measured ones by 13% in the median and were mostly too high, most of all in the magnets Fe and FeSn, at 1.7 and 2.6 times the measured."}, "notes": ["BoltzTraP2 interpolated the bands from 150 irreducible k-points. The sums over the Fermi surface are at 300 K, without spin–orbit coupling. The plasma frequency is Drude's, unscreened. All electrons are taken to have one mean free path λ, which isn't calculated. Correlations that make electrons heavier are left out."], "values": {"plasma_frequency_eV": 4.18, "rms_fermi_velocity_1e5_m_per_s": 4.58, "resistivity_times_mean_free_path_1e-16_ohm_m2": 13.8, "lowest_plasma_frequency_eV": 2.77, "highest_plasma_frequency_eV": 4.73, "resistivity_times_mean_free_path_along_best_axis_1e-16_ohm_m2": 11.0, "resistivity_times_mean_free_path_along_worst_axis_1e-16_ohm_m2": 27.9}, "structure": {"cell": {"a": 4.117, "c": 8.799}, "sites": [["La", "1a", 0, 0, 0], ["Sc", "1d", "1/3", "2/3", 0.5], ["Ni", "2g", 0, 0, 0.3379], ["Ni", "2h", "1/3", "2/3", 0.214], ["Ga", "2i", "2/3", "1/3", 0.278]], "relaxed_in": "r²SCAN", "starting_structure": "a calculated one from the Open Quantum Materials Database"}, "ground_state": {"method": "r²SCAN", "program": "dft", "energy_above_hull_meV_per_atom": 42, "magnetic_order": "none"}, "notes_on_the_results": {"notes": ["The plasma frequency is 4.73 eV in the ab plane and 2.77 along c, with a root mean square of 4.18. On their own k-mesh, these sums have 0.51 states per eV and atom at the Fermi level.", "The resistivity times λ is 11.0 × 10⁻¹⁶ Ω m² in the ab plane and 27.9 along c, with a harmonic mean of 13.8."]}, "run_times": {"this_property": ["r²SCAN single point with band energies, 2 runs (8 atoms, 500 k-points): 16 s (bands at 64 k-points) and 23 s (bands at 150 k-points) on 4 vCPUs (AMD EPYC).", "r²SCAN single point with band energies (8 atoms, 500 k-points, bands at 320 k-points): 18 s on 16 vCPUs (AMD EPYC).", "BoltzTraP2, band interpolation and Boltzmann transport, 2 runs (8 atoms, 6 bands): 4 s (64 irreducible k-points) and 4 s (150 irreducible k-points) on 4 vCPUs (AMD EPYC).", "Together these used 7.9 vCPU-minutes."]}}